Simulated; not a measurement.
{"material": "amorphous B₁O₀.₉₁N₀.₃₉ on GaN", "family": "amorphous insulators on GaN and silicon carbide", "design": {"channel": "GaN", "host": "B", "guest": null, "share": 0.5, "nitrogen": 0.3}, "what": "one cell of amorphous B₁O₀.₉₁N₀.₃₉", "formula": "B59N23O54", "method": "Quenched from the melt with the learned potential PET-MAD, which also gave the vibrations, and relaxed with its cell in r²SCAN (our DFT code). The gap with vibrations is from one snapshot, so its difference from the gap at rest is noisy. A gap is at Γ. It passes over one filled level for every 20 anions, and up to as many empty ones that are spread over fewer than ten atoms. The optical permittivity is from r²SCAN in VASP.", "check_against_measurements": {"summary": "Barriers for holes were compared with 18 photoemission values from three groups, mostly of simple oxides on GaN. A change of insulator within one group's values was 0.63 eV off, against 1.03 eV for predicting no change, but among the metal oxides alone it was hardly better than predicting no change. Barriers for electrons failed the same check (1.6 eV off, no better than no change), and oxynitrides, the interface's own dipole and the other properties are unchecked.", "properties": {"barrier for holes": {"bar": "missed, with an error in a change of 0.63 eV, where 0.5 was allowed and predicting no change gives 1.03", "least_change_taken_as_resolved": "0.65 eV"}}, "failed": {"barrier for electrons": "an error in a change of 1.63 eV, against a bar of 0.50 and 1.60 for predicting no change"}}, "known_limit": "Against 12 measured cases on GaN and SiC, ten of this method's conduction edges were within about 0.8 eV, as often high as low. MgO's was about 3 eV too low, and that of an oxide of Al and Ti 1.5 eV too high. So a change in the barrier for electrons between insulators was no better than predicting none.", "caveats": ["By our own rule, a cell is partly crystallised if its cations' strongest Bragg peak is over half a perfect crystal's. Glassy ones have 0.15 to 0.4 of it, and some lie between.", "The hybrid's gaps of these glasses can miss those of real films by about 2 eV either way. Silica's is 9.9 eV against a measured 8.9 (Afanas'ev and Stesmans, 2000), and MgO's barriers on GaN are 2.3 eV for holes and 0.1 for electrons, against a measured 1.2 and 2.8 (Supardan and colleagues, 2019)."], "quench_ps": 14.4, "partly_crystallised": false, "density_g_cm3": 1.743, "optical_permittivity_zz": 2.373, "gap_ev": {"r2scan": 5.128, "hse06": 6.074, "dielectric_dependent_pbe0": 8.406, "dielectric_dependent_pbe0_with_vibrations": 8.139}, "cations": {"B": {"anions_around": 2.915, "median_bond_angstrom": 1.379}}, "largest_force_left_ev_angstrom": 0.021, "structure_from_learned_potential": {"lattice_angstrom": [[11.999, 0.0, 0.0], [0.0, 11.999, 0.0], [0.0, 0.0, 11.999]], "sites_fractional": [["O", 0.6016, 0.0918, 0.4638], ["O", 0.8151, 0.2643, 0.8202], ["N", 0.6525, 0.5107, 0.8082], ["B", 0.6101, 0.1173, 0.9917], ["O", 0.5026, 0.344, 0.0613], ["B", 0.3997, 0.3981, 0.0588], ["B", 0.8467, 0.8727, 0.1432], ["O", 0.3904, 0.7727, 0.801], ["N", 0.3142, 0.4192, 0.9797], ["O", 0.9492, 0.5793, 0.4809], ["O", 0.7267, 0.2407, 0.5017], ["B", 0.7553, 0.1665, 0.1233], ["B", 0.2728, 0.1314, 0.8409], ["O", 0.6587, 0.118, 0.0974], ["B", 0.9461, 0.0699, 0.9146], ["B", 0.1103, 0.7682, 0.6688], ["O", 0.3729, 0.51, 0.8076], ["B", 0.1928, 0.082, 0.1737], ["O", 0.2339, 0.5405, 0.1264], ["B", 0.2134, 0.9368, 0.6637], ["B", 0.6014, 0.6334, 0.0854], ["O", 0.256, 0.3531, 0.7926], ["B", 0.2188, 0.4759, 0.0326], ["O", 0.5433, 0.8986, 0.8065], ["O", 0.1477, 0.9826, 0.7452], ["B", 0.376, 0.0805, 0.6658], ["N", 0.8145, 0.4125, 0.144], ["O", 0.8943, 0.9344, 0.0599], ["B", 0.2153, 0.3862, 0.6896], ["O", 0.3991, 0.9059, 0.943], ["O", 0.7169, 0.4013, 0.9625], ["O", 0.113, 0.4584, 0.9918], ["B", 0.3174, 0.4238, 0.858], ["N", 0.3767, 0.6406, 0.2453], ["B", 0.6698, 0.5034, 0.9229], ["O", 0.9273, 0.6547, 0.7642], ["O", 0.4721, 0.1164, 0.6141], ["B", 0.9389, 0.23, 0.0475], ["B", 0.4983, 0.6564, 0.2676], ["B", 0.0458, 0.4545, 0.9009], ["B", 0.5773, 0.8602, 0.7046], ["B", 0.4994, 0.0782, 0.51], ["B", 0.6841, 0.3181, 0.5634], ["N", 0.9868, 0.297, 0.1361], ["O", 0.8849, 0.7673, 0.1635], ["B", 0.4723, 0.9105, 0.2211], ["B", 0.1227, 0.1566, 0.999], ["N", 0.4027, 0.4484, 0.1694], ["N", 0.1041, 0.6492, 0.6605], ["O", 0.0017, 0.7791, 0.0011], ["O", 0.9452, 0.0448, 0.2784], ["N", 0.7493, 0.6361, 0.4279], ["O", 0.0029, 0.2394, 0.5373], ["B", 0.9016, 0.3318, 0.807], ["O", 0.0095, 0.6235, 0.1254], ["B", 0.1672, 0.569, 0.5931], ["O", 0.4272, 0.8245, 0.2841], ["B", 0.0143, 0.575, 0.2284], ["O", 0.0556, 0.63, 0.3193], ["B", 0.0895, 0.2528, 0.182], ["B", 0.3368, 0.5482, 0.7057], ["O", 0.8393, 0.0819, 0.885], ["N", 0.8137, 0.2343, 0.0308], ["N", 0.0003, 0.9595, 0.8922], ["B", 0.9677, 0.7242, 0.0963], ["N", 0.6421, 0.5858, 0.0012], ["O", 0.8374, 0.9707, 0.5963], ["B", 0.6722, 0.8826, 0.264], ["O", 0.423, 0.0214, 0.4477], ["N", 0.1375, 0.3148, 0.6336], ["O", 0.385, 0.638, 0.6569], ["B", 0.7143, 0.4262, 0.1971], ["B", 0.9919, 0.963, 0.3434], ["O", 0.579, 0.9417, 0.2378], ["N", 0.153, 0.1774, 0.1161], ["B", 0.9295, 0.3924, 0.1785], ["B", 0.0163, 0.3059, 0.6335], ["N", 0.405, 0.955, 0.1331], ["B", 0.0514, 0.5912, 0.4258], ["N", 0.3057, 0.9989, 0.6134], ["B", 0.6612, 0.6951, 0.3784], ["O", 0.8187, 0.8163, 0.7272], ["B", 0.432, 0.7286, 0.7038], ["O", 0.1193, 0.2701, 0.2919], ["B", 0.1202, 0.2492, 0.5343], ["B", 0.3359, 0.5448, 0.1844], ["B", 0.5157, 0.4045, 0.1647], ["N", 0.7991, 0.0723, 0.4171], ["O", 0.2666, 0.805, 0.1709], ["O", 0.661, 0.1641, 0.9037], ["N", 0.6121, 0.4214, 0.2281], ["B", 0.4452, 0.8596, 0.8512], ["O", 0.0923, 0.917, 0.3179], ["O", 0.5621, 0.6868, 0.1711], ["O", 0.5109, 0.062, 0.9822], ["O", 0.1912, 0.2014, 0.4611], ["O", 0.3536, 0.126, 0.7682], ["N", 0.025, 0.8261, 0.7318], ["B", 0.8441, 0.0929, 0.3064], ["B", 0.3473, 0.7555, 0.2341], ["O", 0.2477, 0.934, 0.4312], ["B", 0.9677, 0.8881, 0.9826], ["B", 0.7783, 0.355, 0.0394], ["O", 0.1456, 0.5625, 0.4814], ["B", 0.0564, 0.9253, 0.7907], ["B", 0.0301, 0.6063, 0.7477], ["O", 0.9568, 0.3818, 0.8971], ["B", 0.185, 0.977, 0.3485], ["N", 0.0018, 0.1552, 0.9807], ["B", 0.2904, 0.912, 0.1364], ["N", 0.2025, 0.1407, 0.9183], ["O", 0.0684, 0.522, 0.8123], ["N", 0.2466, 0.494, 0.6475], ["O", 0.6802, 0.803, 0.343], ["O", 0.1989, 0.8289, 0.6294], ["O", 0.9817, 0.4672, 0.2459], ["O", 0.9383, 0.3513, 0.699], ["N", 0.2049, 0.0847, 0.2941], ["O", 0.205, 0.9832, 0.116], ["B", 0.776, 0.8993, 0.6604], ["B", 0.6493, 0.4565, 0.7168], ["B", 0.8477, 0.6087, 0.4529], ["O", 0.9426, 0.9305, 0.4403], ["B", 0.1737, 0.1873, 0.3482], ["B", 0.7047, 0.1344, 0.463], ["O", 0.5565, 0.6469, 0.3627], ["B", 0.4441, 0.9803, 0.0199], ["O", 0.664, 0.9102, 0.6523], ["O", 0.7959, 0.1624, 0.2295], ["N", 0.647, 0.3984, 0.6214], ["O", 0.5193, 0.779, 0.6498], ["O", 0.7636, 0.9178, 0.204], ["B", 0.92, 0.7672, 0.7423], ["B", 0.7783, 0.1845, 0.9017], ["B", 0.3269, 0.9836, 0.4956], ["B", 0.8571, 0.9911, 0.4865]]}, "structure_after_r2scan": {"lattice_angstrom": [[12.026, -0.214, -0.284], [-0.214, 12.318, 0.26], [-0.284, 0.26, 11.744]], "sites_fractional": [["O", 0.637, 0.1098, 0.5303], ["O", 0.8028, 0.2542, 0.8057], ["N", 0.6536, 0.4776, 0.774], ["B", 0.6082, 0.1136, 0.9962], ["O", 0.483, 0.3332, 0.0581], ["B", 0.3836, 0.3876, 0.0581], ["B", 0.8593, 0.8718, 0.1378], ["O", 0.3709, 0.7865, 0.8234], ["N", 0.2911, 0.4028, 0.9801], ["O", 0.9639, 0.5712, 0.4633], ["O", 0.7238, 0.2556, 0.4325], ["B", 0.7665, 0.1614, 0.121], ["B", 0.271, 0.1298, 0.8534], ["O", 0.6626, 0.1212, 0.1036], ["B", 0.9506, 0.0745, 0.9082], ["B", 0.1103, 0.784, 0.6691], ["O", 0.3654, 0.4993, 0.8158], ["B", 0.1906, 0.083, 0.2003], ["O", 0.2275, 0.5294, 0.1187], ["B", 0.22, 0.9487, 0.6646], ["B", 0.5937, 0.6091, 0.0456], ["O", 0.2288, 0.3595, 0.7829], ["B", 0.2039, 0.4655, 0.0265], ["O", 0.5322, 0.8996, 0.857], ["O", 0.1542, 0.9936, 0.7418], ["B", 0.3838, 0.0873, 0.6847], ["N", 0.8171, 0.3992, 0.1275], ["O", 0.9139, 0.9384, 0.0613], ["B", 0.1924, 0.4089, 0.6799], ["O", 0.3706, 0.9267, 0.9557], ["O", 0.7033, 0.3797, 0.9486], ["O", 0.0978, 0.4606, 0.9786], ["B", 0.2981, 0.4156, 0.8571], ["N", 0.3821, 0.6342, 0.2226], ["B", 0.6595, 0.4761, 0.8929], ["O", 0.9314, 0.6656, 0.7631], ["O", 0.4869, 0.1206, 0.6502], ["B", 0.9434, 0.2293, 0.0374], ["B", 0.5057, 0.6403, 0.2321], ["B", 0.0292, 0.4533, 0.8839], ["B", 0.5762, 0.8653, 0.7601], ["B", 0.5328, 0.0788, 0.5578], ["B", 0.6893, 0.3258, 0.5029], ["N", 0.9923, 0.2964, 0.1265], ["O", 0.8865, 0.7647, 0.1509], ["B", 0.484, 0.9012, 0.2229], ["B", 0.1255, 0.1532, 0.0088], ["N", 0.4017, 0.446, 0.1624], ["N", 0.1027, 0.6681, 0.659], ["O", 0.0005, 0.787, 0.9889], ["O", 0.9583, 0.04, 0.3064], ["N", 0.761, 0.6132, 0.403], ["O", 0.9792, 0.2499, 0.5299], ["B", 0.8811, 0.3311, 0.7905], ["O", 0.9972, 0.6224, 0.1032], ["B", 0.1678, 0.598, 0.5919], ["O", 0.4495, 0.8045, 0.2755], ["B", 0.0143, 0.5718, 0.2081], ["O", 0.0611, 0.629, 0.2968], ["B", 0.0888, 0.2494, 0.1852], ["B", 0.3296, 0.5558, 0.7184], ["O", 0.8415, 0.0794, 0.8789], ["N", 0.818, 0.2261, 0.0204], ["N", 0.006, 0.9701, 0.8861], ["B", 0.9634, 0.7253, 0.0808], ["N", 0.6269, 0.5592, 0.9624], ["O", 0.811, 0.9753, 0.6099], ["B", 0.6859, 0.8703, 0.2502], ["O", 0.4706, 0.0093, 0.4899], ["N", 0.1082, 0.3525, 0.6119], ["O", 0.3793, 0.6519, 0.6858], ["B", 0.7184, 0.4179, 0.1771], ["B", 0.9963, 0.9644, 0.3867], ["O", 0.5938, 0.931, 0.2296], ["N", 0.1497, 0.1709, 0.1302], ["B", 0.9341, 0.3873, 0.1641], ["B", 0.9893, 0.3274, 0.6156], ["N", 0.4035, 0.9588, 0.1515], ["B", 0.0625, 0.6027, 0.4098], ["N", 0.3193, 0.0061, 0.6233], ["B", 0.6748, 0.6725, 0.3491], ["O", 0.8246, 0.822, 0.7478], ["B", 0.4254, 0.7386, 0.7385], ["O", 0.1145, 0.2689, 0.2984], ["B", 0.0962, 0.2663, 0.5331], ["B", 0.3346, 0.538, 0.1718], ["B", 0.5121, 0.3994, 0.1536], ["N", 0.8009, 0.0733, 0.4221], ["O", 0.2684, 0.8044, 0.1878], ["O", 0.6595, 0.145, 0.9009], ["N", 0.6171, 0.416, 0.206], ["B", 0.4238, 0.871, 0.8793], ["O", 0.1017, 0.9263, 0.3916], ["O", 0.559, 0.6657, 0.1279], ["O", 0.5019, 0.0693, 0.9954], ["O", 0.1701, 0.2059, 0.4828], ["O", 0.348, 0.1354, 0.7787], ["N", 0.0298, 0.8369, 0.7338], ["B", 0.8572, 0.0892, 0.3154], ["B", 0.3571, 0.7461, 0.2297], ["O", 0.2938, 0.941, 0.4289], ["B", 0.9753, 0.8962, 0.977], ["B", 0.7761, 0.341, 0.0245], ["O", 0.1576, 0.6049, 0.4752], ["B", 0.0621, 0.9366, 0.7873], ["B", 0.0272, 0.6158, 0.7395], ["O", 0.9397, 0.3804, 0.8824], ["B", 0.1991, 0.9854, 0.3828], ["N", 0.0067, 0.159, 0.9746], ["B", 0.2896, 0.9138, 0.1638], ["N", 0.2087, 0.1327, 0.9368], ["O", 0.0518, 0.5182, 0.7901], ["N", 0.2364, 0.5154, 0.6501], ["O", 0.6938, 0.7807, 0.319], ["O", 0.1989, 0.8454, 0.6289], ["O", 0.9875, 0.4645, 0.2287], ["O", 0.91, 0.3608, 0.6803], ["N", 0.2009, 0.0922, 0.3226], ["O", 0.203, 0.9816, 0.1568], ["B", 0.7702, 0.9057, 0.6924], ["B", 0.6554, 0.4352, 0.6767], ["B", 0.8611, 0.5941, 0.4314], ["O", 0.9294, 0.9267, 0.4712], ["B", 0.1635, 0.1896, 0.3672], ["B", 0.7176, 0.1433, 0.4606], ["O", 0.5709, 0.6248, 0.3265], ["B", 0.4298, 0.9929, 0.0349], ["O", 0.6639, 0.9213, 0.7182], ["O", 0.8212, 0.1532, 0.2244], ["N", 0.6576, 0.3927, 0.573], ["O", 0.5238, 0.7832, 0.701], ["O", 0.7778, 0.914, 0.1959], ["B", 0.9262, 0.7765, 0.7494], ["B", 0.7762, 0.174, 0.8945], ["B", 0.3622, 0.9825, 0.5131], ["B", 0.8445, 0.9894, 0.5026]]}, "run_times": ["r²SCAN and HSE06 on the channel's crystal in our DFT code (4 atoms): 11 s on 16 vCPUs (Intel Xeon).", "melt, quench and vibrations of the glass with PET-MAD, 6 runs (136 atoms): 3,403 to 3,578 s each on 4 vCPUs (AMD EPYC).", "r²SCAN relaxation of the glass in our DFT code, 6 runs (136 atoms): 225 to 454 s each on 16 vCPUs (AMD EPYC).", "levels of the glass in our DFT code, once with HSE06 and twice with dielectric-dependent PBE0, 6 runs (136 atoms): 219 to 426 s each on 16 vCPUs (AMD EPYC, Intel Xeon).", "melt and quench of the insulator on the channel with PET-MAD, 10 runs (321 atoms): 818 to 4,338 s each on 16 vCPUs (AMD EPYC, Intel Xeon).", "r²SCAN relaxation of the stack in our DFT code, 10 runs (411 atoms): 404 to 1,639 s each on 16 vCPUs (AMD EPYC, Intel Xeon)."]}